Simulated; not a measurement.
{"material": "amorphous CaMgO₂ on GaN", "family": "amorphous insulators on GaN and silicon carbide", "design": {"channel": "GaN", "host": "Ca", "guest": "Mg", "share": 0.5, "nitrogen": 0}, "what": "one periodic stack of amorphous CaMgO₂ and GaN(0001), with two interfaces", "formula": "Ca32Ga120Mg32H18N120O73", "method": "Quenched from the melt with the learned potential PET-MAD, and partly relaxed in r²SCAN with the channel's inner planes held. The barriers use this stack's line-up, HSE06 edges for the channel, and dielectric-dependent PBE0 edges for the vibrating glass. The channel is two mirrored halves, whose backs are capped with hydrogen and face each other across a gap.", "check_against_measurements": {"summary": "Barriers for holes were compared with 18 photoemission values from three groups, mostly of simple oxides on GaN. A change of insulator within one group's values was 0.63 eV off, against 1.03 eV for predicting no change, but among the metal oxides alone it was hardly better than predicting no change. Barriers for electrons failed the same check (1.6 eV off, no better than no change), and oxynitrides, the interface's own dipole and the other properties are unchecked.", "properties": {"barrier for holes": {"bar": "missed, with an error in a change of 0.63 eV, where 0.5 was allowed and predicting no change gives 1.03", "least_change_taken_as_resolved": "0.65 eV"}}, "failed": {"barrier for electrons": "an error in a change of 1.63 eV, against a bar of 0.50 and 1.60 for predicting no change"}}, "known_limit": "Against 12 measured cases on GaN and SiC, ten of this method's conduction edges were within about 0.8 eV, as often high as low. MgO's was about 3 eV too low, and that of an oxide of Al and Ti 1.5 eV too high. So a change in the barrier for electrons between insulators was no better than predicting none.", "caveats": ["By our own rule, a cell is partly crystallised if its cations' strongest Bragg peak is over half a perfect crystal's. Glassy ones have 0.15 to 0.4 of it, and some lie between.", "The hybrid's gaps of these glasses can miss those of real films by about 2 eV either way. Silica's is 9.9 eV against a measured 8.9 (Afanas'ev and Stesmans, 2000), and MgO's barriers on GaN are 2.3 eV for holes and 0.1 for electrons, against a measured 1.2 and 2.8 (Supardan and colleagues, 2019)."], "against_photoemission": "This very pair wasn't compared. In the check's MgO on GaN, the insulator's conduction edge over the channel's valence edge is 2.91 eV below one group's measured value, and the barrier for holes is 1.12 eV above one group's measured value. This design may miss by another amount.", "quench_ps": 13.8, "partly_crystallised": false, "strongest_bragg_peak_of_the_cations": 0.305, "barriers_ev": {"electrons": 0.282, "holes": 1.84}, "r2scan_gap_at_one_k_point_ev": 1.956, "largest_force_left_ev_angstrom": 0.067, "structure_from_learned_potential": {"lattice_angstrom": [[9.567, 5.524, 0.0], [-9.567, 5.524, 0.0], [0.0, 0.0, 50.313]], "sites_fractional": [["Ga", 0.0025, 0.4998, 0.5567], ["Ga", 0.1723, 0.8326, 0.5581], ["Ga", 0.0063, 0.0048, 0.5589], ["Ga", 0.1709, 0.3359, 0.5572], ["Ga", 0.3399, 0.6695, 0.5559], ["Ga", 0.336, 0.1688, 0.5582], ["Ga", 0.506, 0.4993, 0.5583], ["Ga", 0.6775, 0.8386, 0.5569], ["Ga", 0.5081, 0.0027, 0.5585], ["Ga", 0.6676, 0.3317, 0.5594], ["Ga", 0.8383, 0.6686, 0.5578], ["Ga", 0.8389, 0.1703, 0.5581], ["N", 0.1702, 0.667, 0.5443], ["N", 0.339, 0.0013, 0.546], ["N", 0.1708, 0.1685, 0.5448], ["N", 0.3397, 0.5014, 0.5448], ["N", 0.508, 0.8374, 0.5446], ["N", 0.5035, 0.3326, 0.545], ["N", 0.6709, 0.668, 0.545], ["N", 0.8419, 0.0055, 0.5447], ["N", 0.6715, 0.1688, 0.5453], ["N", 0.8339, 0.4989, 0.5454], ["N", 0.0065, 0.8372, 0.5457], ["N", 0.0038, 0.3345, 0.5443], ["Ga", 0.1668, 0.6668, 0.5058], ["Ga", 0.3343, 0.0003, 0.5067], ["Ga", 0.167, 0.1665, 0.5062], ["Ga", 0.3343, 0.4998, 0.5061], ["Ga", 0.5014, 0.8345, 0.506], ["Ga", 0.5006, 0.3331, 0.5064], ["Ga", 0.6669, 0.6665, 0.5063], ["Ga", 0.8349, 0.0012, 0.5062], ["Ga", 0.6673, 0.1672, 0.5065], ["Ga", 0.8327, 0.4993, 0.5065], ["Ga", 0.0009, 0.8342, 0.5066], ["Ga", 0.0003, 0.3331, 0.5059], ["N", 0.0, 0.5, 0.4933], ["N", 0.1667, 0.8333, 0.4933], ["N", 0.0, 0.0, 0.4933], ["N", 0.1667, 0.3333, 0.4933], ["N", 0.3333, 0.6667, 0.4933], ["N", 0.3333, 0.1667, 0.4933], ["N", 0.5, 0.5, 0.4933], ["N", 0.6667, 0.8333, 0.4933], ["N", 0.5, 0.0, 0.4933], ["N", 0.6667, 0.3333, 0.4933], ["N", 0.8333, 0.6667, 0.4933], ["N", 0.8333, 0.1667, 0.4933], ["Ga", 0.0, 0.5, 0.4544], ["Ga", 0.1667, 0.8333, 0.4544], ["Ga", 0.0, 0.0, 0.4544], ["Ga", 0.1667, 0.3333, 0.4544], ["Ga", 0.3333, 0.6667, 0.4544], ["Ga", 0.3333, 0.1667, 0.4544], ["Ga", 0.5, 0.5, 0.4544], ["Ga", 0.6667, 0.8333, 0.4544], ["Ga", 0.5, 0.0, 0.4544], ["Ga", 0.6667, 0.3333, 0.4544], ["Ga", 0.8333, 0.6667, 0.4544], ["Ga", 0.8333, 0.1667, 0.4544], ["N", 0.1667, 0.6667, 0.4417], ["N", 0.3333, 1.0, 0.4417], ["N", 0.1667, 0.1667, 0.4417], ["N", 0.3333, 0.5, 0.4417], ["N", 0.5, 0.8333, 0.4417], ["N", 0.5, 0.3333, 0.4417], ["N", 0.6667, 0.6667, 0.4417], ["N", 0.8333, 1.0, 0.4417], ["N", 0.6667, 0.1667, 0.4417], ["N", 0.8333, 0.5, 0.4417], ["N", 0.0, 0.8333, 0.4417], ["N", 1.0, 0.3333, 0.4417], ["Ga", 0.1667, 0.6667, 0.4028], ["Ga", 0.3333, 1.0, 0.4028], ["Ga", 0.1667, 0.1667, 0.4028], ["Ga", 0.3333, 0.5, 0.4028], ["Ga", 0.5, 0.8333, 0.4028], ["Ga", 0.5, 0.3333, 0.4028], ["Ga", 0.6667, 0.6667, 0.4028], ["Ga", 0.8333, 1.0, 0.4028], ["Ga", 0.6667, 0.1667, 0.4028], ["Ga", 0.8333, 0.5, 0.4028], ["Ga", 0.0, 0.8333, 0.4028], ["Ga", 1.0, 0.3333, 0.4028], ["N", 0.0, 0.5, 0.3901], ["N", 0.1667, 0.8333, 0.3901], ["N", 0.0, 0.0, 0.3901], ["N", 0.1667, 0.3333, 0.3901], ["N", 0.3333, 0.6667, 0.3901], ["N", 0.3333, 0.1667, 0.3901], ["N", 0.5, 0.5, 0.3901], ["N", 0.6667, 0.8333, 0.3901], ["N", 0.5, 0.0, 0.3901], ["N", 0.6667, 0.3333, 0.3901], ["N", 0.8333, 0.6667, 0.3901], ["N", 0.8333, 0.1667, 0.3901], ["Ga", 0.0, 0.5, 0.3512], ["Ga", 0.1667, 0.8333, 0.3512], ["Ga", 0.0, 0.0, 0.3512], ["Ga", 0.1667, 0.3333, 0.3512], ["Ga", 0.3333, 0.6667, 0.3512], ["Ga", 0.3333, 0.1667, 0.3512], ["Ga", 0.5, 0.5, 0.3512], ["Ga", 0.6667, 0.8333, 0.3512], ["Ga", 0.5, 0.0, 0.3512], ["Ga", 0.6667, 0.3333, 0.3512], ["Ga", 0.8333, 0.6667, 0.3512], ["Ga", 0.8333, 0.1667, 0.3512], ["N", 0.1667, 0.6667, 0.3385], ["N", 0.3333, 1.0, 0.3385], ["N", 0.1667, 0.1667, 0.3385], ["N", 0.3333, 0.5, 0.3385], ["N", 0.5, 0.8333, 0.3385], ["N", 0.5, 0.3333, 0.3385], ["N", 0.6667, 0.6667, 0.3385], ["N", 0.8333, 1.0, 0.3385], ["N", 0.6667, 0.1667, 0.3385], ["N", 0.8333, 0.5, 0.3385], ["N", 0.0, 0.8333, 0.3385], ["N", 1.0, 0.3333, 0.3385], ["H", 0.3333, 1.0, 0.3182], ["H", 0.1667, 0.1667, 0.3182], ["H", 0.3333, 0.5, 0.3182], ["H", 0.5, 0.8333, 0.3182], ["H", 0.6667, 0.6667, 0.3182], ["H", 0.6667, 0.1667, 0.3182], ["H", 0.8333, 0.5, 0.3182], ["H", 0.0, 0.8333, 0.3182], ["H", 1.0, 0.3333, 0.3182], ["Ga", 0.0081, 0.5057, 0.9993], ["Ga", 0.1553, 0.8337, 0.9984], ["Ga", 0.0076, 0.0198, 0.0018], ["Ga", 0.1497, 0.3106, 0.0019], ["Ga", 0.3347, 0.664, 0.9981], ["Ga", 0.334, 0.1647, 0.9998], ["Ga", 0.484, 0.4847, 0.9982], ["Ga", 0.6642, 0.8324, 0.9968], ["Ga", 0.4883, 0.9917, 0.9994], ["Ga", 0.6656, 0.3339, 0.001], ["Ga", 0.8292, 0.6683, 0.0069], ["Ga", 0.8256, 0.165, 0.9991], ["N", 0.1701, 0.6731, 0.0119], ["N", 0.3249, 0.9934, 0.0126], ["N", 0.1757, 0.1657, 0.0166], ["N", 0.3196, 0.4892, 0.0118], ["N", 0.5002, 0.8308, 0.0119], ["N", 0.4994, 0.3313, 0.0135], ["N", 0.656, 0.6602, 0.0111], ["N", 0.8288, 0.9987, 0.0121], ["N", 0.6582, 0.1613, 0.0128], ["N", 0.8382, 0.5039, 0.0126], ["N", 0.993, 0.8403, 0.0133], ["N", 0.9929, 0.3321, 0.0124], ["Ga", 0.1683, 0.6683, 0.0508], ["Ga", 0.3326, 0.9996, 0.0511], ["Ga", 0.1686, 0.1669, 0.0536], ["Ga", 0.3315, 0.4988, 0.0508], ["Ga", 0.5001, 0.8333, 0.0508], ["Ga", 0.4992, 0.3328, 0.0516], ["Ga", 0.6626, 0.666, 0.0514], ["Ga", 0.832, 0.9994, 0.051], ["Ga", 0.6652, 0.1651, 0.0513], ["Ga", 0.8341, 0.4986, 0.0522], ["Ga", 0.0018, 0.8362, 0.0523], ["Ga", 0.9988, 0.3331, 0.0515], ["N", 0.0, 0.5, 0.0643], ["N", 0.1667, 0.8333, 0.0643], ["N", 0.0, 0.0, 0.0643], ["N", 0.1667, 0.3333, 0.0643], ["N", 0.3333, 0.6667, 0.0643], ["N", 0.3333, 0.1667, 0.0643], ["N", 0.5, 0.5, 0.0643], ["N", 0.6667, 0.8333, 0.0643], ["N", 0.5, 0.0, 0.0643], ["N", 0.6667, 0.3333, 0.0643], ["N", 0.8333, 0.6667, 0.0643], ["N", 0.8333, 0.1667, 0.0643], ["Ga", 0.0, 0.5, 0.1032], ["Ga", 0.1667, 0.8333, 0.1032], ["Ga", 0.0, 0.0, 0.1032], ["Ga", 0.1667, 0.3333, 0.1032], ["Ga", 0.3333, 0.6667, 0.1032], ["Ga", 0.3333, 0.1667, 0.1032], ["Ga", 0.5, 0.5, 0.1032], ["Ga", 0.6667, 0.8333, 0.1032], ["Ga", 0.5, 0.0, 0.1032], ["Ga", 0.6667, 0.3333, 0.1032], ["Ga", 0.8333, 0.6667, 0.1032], ["Ga", 0.8333, 0.1667, 0.1032], ["N", 0.1667, 0.6667, 0.116], ["N", 0.3333, 1.0, 0.116], ["N", 0.1667, 0.1667, 0.116], ["N", 0.3333, 0.5, 0.116], ["N", 0.5, 0.8333, 0.116], ["N", 0.5, 0.3333, 0.116], ["N", 0.6667, 0.6667, 0.116], ["N", 0.8333, 1.0, 0.116], ["N", 0.6667, 0.1667, 0.116], ["N", 0.8333, 0.5, 0.116], ["N", 0.0, 0.8333, 0.116], ["N", 1.0, 0.3333, 0.116], ["Ga", 0.1667, 0.6667, 0.1549], ["Ga", 0.3333, 1.0, 0.1549], ["Ga", 0.1667, 0.1667, 0.1549], ["Ga", 0.3333, 0.5, 0.1549], ["Ga", 0.5, 0.8333, 0.1549], ["Ga", 0.5, 0.3333, 0.1549], ["Ga", 0.6667, 0.6667, 0.1549], ["Ga", 0.8333, 1.0, 0.1549], ["Ga", 0.6667, 0.1667, 0.1549], ["Ga", 0.8333, 0.5, 0.1549], ["Ga", 0.0, 0.8333, 0.1549], ["Ga", 1.0, 0.3333, 0.1549], ["N", 0.0, 0.5, 0.1676], ["N", 0.1667, 0.8333, 0.1676], ["N", 0.0, 0.0, 0.1676], ["N", 0.1667, 0.3333, 0.1676], ["N", 0.3333, 0.6667, 0.1676], ["N", 0.3333, 0.1667, 0.1676], ["N", 0.5, 0.5, 0.1676], ["N", 0.6667, 0.8333, 0.1676], ["N", 0.5, 0.0, 0.1676], ["N", 0.6667, 0.3333, 0.1676], ["N", 0.8333, 0.6667, 0.1676], ["N", 0.8333, 0.1667, 0.1676], ["Ga", 0.0, 0.5, 0.2065], ["Ga", 0.1667, 0.8333, 0.2065], ["Ga", 0.0, 0.0, 0.2065], ["Ga", 0.1667, 0.3333, 0.2065], ["Ga", 0.3333, 0.6667, 0.2065], ["Ga", 0.3333, 0.1667, 0.2065], ["Ga", 0.5, 0.5, 0.2065], ["Ga", 0.6667, 0.8333, 0.2065], ["Ga", 0.5, 0.0, 0.2065], ["Ga", 0.6667, 0.3333, 0.2065], ["Ga", 0.8333, 0.6667, 0.2065], ["Ga", 0.8333, 0.1667, 0.2065], ["N", 0.1667, 0.6667, 0.2192], ["N", 0.3333, 1.0, 0.2192], ["N", 0.1667, 0.1667, 0.2192], ["N", 0.3333, 0.5, 0.2192], ["N", 0.5, 0.8333, 0.2192], ["N", 0.5, 0.3333, 0.2192], ["N", 0.6667, 0.6667, 0.2192], ["N", 0.8333, 1.0, 0.2192], ["N", 0.6667, 0.1667, 0.2192], ["N", 0.8333, 0.5, 0.2192], ["N", 0.0, 0.8333, 0.2192], ["N", 1.0, 0.3333, 0.2192], ["H", 0.3333, 1.0, 0.2395], ["H", 0.1667, 0.1667, 0.2395], ["H", 0.3333, 0.5, 0.2395], ["H", 0.5, 0.8333, 0.2395], ["H", 0.6667, 0.6667, 0.2395], ["H", 0.6667, 0.1667, 0.2395], ["H", 0.8333, 0.5, 0.2395], ["H", 0.0, 0.8333, 0.2395], ["H", 1.0, 0.3333, 0.2395], ["O", 0.1794, 0.5544, 0.8667], ["O", 0.8291, 0.8406, 0.6485], ["O", 0.7327, 0.0501, 0.6438], ["O", 0.5693, 0.8572, 0.6945], ["Ca", 0.8748, 0.0323, 0.945], ["O", 0.3466, 0.3293, 0.6424], ["Mg", 0.0111, 0.3402, 0.6115], ["O", 0.3676, 0.6652, 0.9626], ["O", 0.5225, 0.346, 0.6967], ["Mg", 0.5226, 0.8331, 0.6071], ["Ca", 0.9722, 0.5066, 0.7795], ["Mg", 0.2825, 0.8386, 0.7267], ["O", 0.3431, 0.5357, 0.7413], ["O", 0.6552, 0.3151, 0.5965], ["Ca", 0.5665, 0.1307, 0.7684], ["Mg", 0.8513, 0.6916, 0.6665], ["Ca", 0.1667, 0.8907, 0.7913], ["Mg", 0.4818, 0.4501, 0.8267], ["Ca", 0.0333, 0.6299, 0.8768], ["O", 0.0091, 0.4973, 0.5933], ["O", 0.0408, 0.5285, 0.9629], ["O", 0.6786, 0.3366, 0.9653], ["Ca", 0.9891, 0.6181, 0.7194], ["Mg", 0.6794, 0.1633, 0.6159], ["O", 0.4562, 0.4508, 0.9629], ["Ca", 0.8364, 0.4972, 0.6166], ["O", 0.0003, 0.1484, 0.9109], ["Ca", 0.2753, 0.9828, 0.9388], ["O", 0.9066, 0.5468, 0.9138], ["O", 0.1805, 0.82, 0.595], ["Mg", 0.7274, 0.3989, 0.8921], ["O", 0.2249, 0.7542, 0.9223], ["Ca", 0.3504, 0.0093, 0.6164], ["Mg", 0.6712, 0.4554, 0.7789], ["O", 0.1897, 0.5438, 0.6394], ["O", 0.3193, 0.1589, 0.9641], ["O", 0.3388, 0.9745, 0.6967], ["Mg", 0.1944, 0.5037, 0.714], ["O", 0.1888, 0.9755, 0.6491], ["O", 0.6536, 0.2307, 0.9159], ["O", 0.5198, 0.7247, 0.639], ["Ca", 0.5703, 0.6279, 0.9378], ["Mg", 0.207, 0.5791, 0.9402], ["O", 0.9395, 0.2044, 0.7752], ["O", 0.0455, 0.4675, 0.7407], ["Ca", 0.2117, 0.2733, 0.939], ["O", 0.8625, 0.3952, 0.8639], ["O", 0.19, 0.6743, 0.6974], ["O", 0.314, 0.3366, 0.8051], ["O", 0.3499, 0.6833, 0.5924], ["Ca", 0.1894, 0.395, 0.7735], ["Mg", 0.4907, 0.3188, 0.6151], ["Ca", 0.8557, 0.7866, 0.8183], ["Mg", 0.9045, 0.7329, 0.7599], ["O", 0.4018, 0.4923, 0.8581], ["Mg", 0.037, 0.5044, 0.6622], ["O", 0.7987, 0.1616, 0.9628], ["Ca", 0.902, 0.2488, 0.7311], ["Mg", 0.1751, 0.6505, 0.6082], ["O", 0.8451, 0.1792, 0.595], ["O", 0.1169, 0.8056, 0.7474], ["O", 0.5726, 0.3699, 0.8518], ["O", 0.4659, 0.9881, 0.9622], ["Mg", 0.3456, 0.1328, 0.6724], ["Ca", 0.3461, 0.5081, 0.6162], ["Ca", 0.5269, 0.7514, 0.7351], ["Ca", 0.1008, 0.9867, 0.7262], ["Ca", 0.6386, 0.6338, 0.8751], ["O", 0.7934, 0.5375, 0.7458], ["O", 0.5876, 0.4686, 0.904], ["O", 0.109, 0.4687, 0.807], ["Ca", 0.7852, 0.4886, 0.833], ["O", 0.4683, 0.9186, 0.7433], ["O", 0.9875, 0.8063, 0.6948], ["O", 0.6953, 0.8564, 0.5934], ["O", 0.5134, 0.4888, 0.5948], ["O", 0.522, 0.7154, 0.9021], ["Ca", 0.8637, 0.3671, 0.9399], ["O", 0.1678, 0.3374, 0.5937], ["O", 0.6835, 0.8341, 0.9603], ["O", 0.8596, 0.6974, 0.8573], ["O", 0.9018, 0.9002, 0.7529], ["O", 0.2871, 0.1539, 0.8534], ["O", 0.8457, 0.6726, 0.5941], ["Ca", 0.5063, 0.3119, 0.9374], ["Ca", 0.4655, 0.8332, 0.9328], ["Ca", 0.0242, 0.0072, 0.6678], ["O", 0.0016, 0.6595, 0.6512], ["O", 0.2125, 0.4501, 0.916], ["O", 0.6841, 0.2112, 0.7178], ["Ca", 0.0189, 0.8409, 0.6163], ["Mg", 0.3369, 0.5768, 0.8873], ["Mg", 0.1743, 0.1769, 0.8266], ["O", 0.0388, 0.1893, 0.6419], ["Mg", 0.3467, 0.2207, 0.7795], ["O", 0.5065, 0.1803, 0.644], ["O", 0.3038, 0.1886, 0.9088], ["Ca", 0.6722, 0.3169, 0.6696], ["O", 0.9558, 0.6902, 0.7954], ["Mg", 0.215, 0.4587, 0.8383], ["Mg", 0.0374, 0.6787, 0.94], ["O", 0.0524, 0.0028, 0.8072], ["Mg", 0.8494, 0.0207, 0.6132], ["O", 0.0956, 0.8338, 0.964], ["O", 0.749, 0.3388, 0.796], ["Mg", 0.5361, 0.0122, 0.7073], ["Mg", 0.8943, 0.2093, 0.6604], ["Mg", 0.6701, 0.8721, 0.6608], ["O", 0.0276, 0.344, 0.6886], ["Ca", 0.3678, 0.6854, 0.6705], ["O", 0.0721, 0.2479, 0.8477], ["Ca", 0.3491, 0.3375, 0.7232], ["O", 0.013, 0.0184, 0.5961], ["O", 0.387, 0.0787, 0.7962], ["O", 0.0517, 0.1628, 0.9738], ["Ca", 0.6758, 0.6741, 0.6172], ["Mg", 0.6284, 0.1505, 0.9512], ["O", 0.5149, 0.3084, 0.7574], ["O", 0.1978, 0.1671, 0.6929], ["Mg", 0.6391, 0.3621, 0.7271], ["O", 0.3429, 0.4867, 0.6875], ["Ca", 0.9183, 0.2717, 0.8182], ["Ca", 0.4652, 0.1528, 0.8378], ["Mg", 0.1929, 0.3182, 0.6686], ["Mg", 0.4901, 0.4547, 0.6691], ["Mg", 0.1546, 0.8219, 0.6749], ["Ca", 0.1129, 0.0953, 0.8823], ["O", 0.8648, 0.3491, 0.644], ["O", 0.5244, 0.0014, 0.5958], ["O", 0.6814, 0.5231, 0.6525], ["O", 0.19, 0.1762, 0.7555], ["O", 0.6536, 0.5696, 0.8068], ["Ca", 0.0227, 0.3357, 0.8851], ["Mg", 0.1772, 0.1885, 0.6133], ["Mg", 0.4178, 0.3264, 0.8789], ["Mg", 0.9999, 0.0666, 0.7744], ["O", 0.328, 0.1704, 0.5949]]}, "structure_after_r2scan": {"lattice_angstrom": [[9.567, 5.524, 0.0], [-9.567, 5.524, 0.0], [0.0, 0.0, 50.313]], "sites_fractional": [["Ga", 0.0012, 0.4989, 0.5564], ["Ga", 0.1713, 0.8319, 0.5578], ["Ga", 0.005, 0.0045, 0.5586], ["Ga", 0.1694, 0.3352, 0.5568], ["Ga", 0.3385, 0.6688, 0.5556], ["Ga", 0.3345, 0.1681, 0.5577], ["Ga", 0.5046, 0.4985, 0.558], ["Ga", 0.676, 0.8381, 0.5566], ["Ga", 0.5067, 0.002, 0.5582], ["Ga", 0.666, 0.3307, 0.5591], ["Ga", 0.8368, 0.6679, 0.5576], ["Ga", 0.8374, 0.1695, 0.5579], ["N", 0.1689, 0.6662, 0.5442], ["N", 0.3379, 0.0008, 0.5458], ["N", 0.1695, 0.1682, 0.5446], ["N", 0.3386, 0.5008, 0.5447], ["N", 0.5068, 0.8369, 0.5445], ["N", 0.5024, 0.3321, 0.5449], ["N", 0.6698, 0.6676, 0.545], ["N", 0.8406, 0.0051, 0.5446], ["N", 0.6703, 0.1681, 0.5452], ["N", 0.8328, 0.4984, 0.5453], ["N", 0.0054, 0.8367, 0.5457], ["N", 0.0025, 0.3338, 0.5442], ["Ga", 0.1666, 0.6667, 0.5057], ["Ga", 0.3342, 0.0003, 0.5066], ["Ga", 0.1668, 0.1666, 0.5061], ["Ga", 0.3342, 0.4997, 0.5061], ["Ga", 0.5013, 0.8345, 0.5059], ["Ga", 0.5006, 0.3332, 0.5063], ["Ga", 0.6668, 0.6665, 0.5062], ["Ga", 0.8349, 0.0012, 0.5061], ["Ga", 0.6672, 0.1672, 0.5064], ["Ga", 0.8325, 0.4993, 0.5064], ["Ga", 0.0008, 0.8342, 0.5066], ["Ga", 0.0001, 0.333, 0.5059], ["N", 0.0, 0.5, 0.4933], ["N", 0.1667, 0.8333, 0.4933], ["N", 0.0, 0.0, 0.4933], ["N", 0.1667, 0.3333, 0.4933], ["N", 0.3333, 0.6667, 0.4933], ["N", 0.3333, 0.1667, 0.4933], ["N", 0.5, 0.5, 0.4933], ["N", 0.6667, 0.8333, 0.4933], ["N", 0.5, 0.0, 0.4933], ["N", 0.6667, 0.3333, 0.4933], ["N", 0.8333, 0.6667, 0.4933], ["N", 0.8333, 0.1667, 0.4933], ["Ga", 0.0, 0.5, 0.4544], ["Ga", 0.1667, 0.8333, 0.4544], ["Ga", 0.0, 0.0, 0.4544], ["Ga", 0.1667, 0.3333, 0.4544], ["Ga", 0.3333, 0.6667, 0.4544], ["Ga", 0.3333, 0.1667, 0.4544], ["Ga", 0.5, 0.5, 0.4544], ["Ga", 0.6667, 0.8333, 0.4544], ["Ga", 0.5, 0.0, 0.4544], ["Ga", 0.6667, 0.3333, 0.4544], ["Ga", 0.8333, 0.6667, 0.4544], ["Ga", 0.8333, 0.1667, 0.4544], ["N", 0.1667, 0.6667, 0.4417], ["N", 0.3333, 1.0, 0.4417], ["N", 0.1667, 0.1667, 0.4417], ["N", 0.3333, 0.5, 0.4417], ["N", 0.5, 0.8333, 0.4417], ["N", 0.5, 0.3333, 0.4417], ["N", 0.6667, 0.6667, 0.4417], ["N", 0.8333, 1.0, 0.4417], ["N", 0.6667, 0.1667, 0.4417], ["N", 0.8333, 0.5, 0.4417], ["N", 0.0, 0.8333, 0.4417], ["N", 1.0, 0.3333, 0.4417], ["Ga", 0.1667, 0.6667, 0.4028], ["Ga", 0.3333, 1.0, 0.4028], ["Ga", 0.1667, 0.1667, 0.4028], ["Ga", 0.3333, 0.5, 0.4028], ["Ga", 0.5, 0.8333, 0.4028], ["Ga", 0.5, 0.3333, 0.4028], ["Ga", 0.6667, 0.6667, 0.4028], ["Ga", 0.8333, 1.0, 0.4028], ["Ga", 0.6667, 0.1667, 0.4028], ["Ga", 0.8333, 0.5, 0.4028], ["Ga", 0.0, 0.8333, 0.4028], ["Ga", 1.0, 0.3333, 0.4028], ["N", 0.0, 0.5, 0.3901], ["N", 0.1667, 0.8333, 0.3901], ["N", 0.0, 0.0, 0.3901], ["N", 0.1667, 0.3333, 0.3901], ["N", 0.3333, 0.6667, 0.3901], ["N", 0.3333, 0.1667, 0.3901], ["N", 0.5, 0.5, 0.3901], ["N", 0.6667, 0.8333, 0.3901], ["N", 0.5, 0.0, 0.3901], ["N", 0.6667, 0.3333, 0.3901], ["N", 0.8333, 0.6667, 0.3901], ["N", 0.8333, 0.1667, 0.3901], ["Ga", 0.0, 0.5, 0.3512], ["Ga", 0.1667, 0.8333, 0.3512], ["Ga", 0.0, 0.0, 0.3512], ["Ga", 0.1667, 0.3333, 0.3512], ["Ga", 0.3333, 0.6667, 0.3512], ["Ga", 0.3333, 0.1667, 0.3512], ["Ga", 0.5, 0.5, 0.3512], ["Ga", 0.6667, 0.8333, 0.3512], ["Ga", 0.5, 0.0, 0.3512], ["Ga", 0.6667, 0.3333, 0.3512], ["Ga", 0.8333, 0.6667, 0.3512], ["Ga", 0.8333, 0.1667, 0.3512], ["N", 0.1667, 0.6667, 0.3385], ["N", 0.3333, 1.0, 0.3385], ["N", 0.1667, 0.1667, 0.3385], ["N", 0.3333, 0.5, 0.3385], ["N", 0.5, 0.8333, 0.3385], ["N", 0.5, 0.3333, 0.3385], ["N", 0.6667, 0.6667, 0.3385], ["N", 0.8333, 1.0, 0.3385], ["N", 0.6667, 0.1667, 0.3385], ["N", 0.8333, 0.5, 0.3385], ["N", 0.0, 0.8333, 0.3385], ["N", 1.0, 0.3333, 0.3385], ["H", 0.3333, 1.0, 0.3182], ["H", 0.1667, 0.1667, 0.3182], ["H", 0.3333, 0.5, 0.3182], ["H", 0.5, 0.8333, 0.3182], ["H", 0.6667, 0.6667, 0.3182], ["H", 0.6667, 0.1667, 0.3182], ["H", 0.8333, 0.5, 0.3182], ["H", 0.0, 0.8333, 0.3182], ["H", 1.0, 0.3333, 0.3182], ["Ga", 0.0086, 0.5067, 0.9994], ["Ga", 0.1547, 0.8341, 0.9984], ["Ga", 0.0078, 0.0198, 0.0015], ["Ga", 0.1505, 0.3117, 0.0016], ["Ga", 0.3362, 0.6653, 0.9976], ["Ga", 0.3336, 0.1657, 0.9997], ["Ga", 0.4854, 0.4856, 0.9986], ["Ga", 0.6661, 0.8326, 0.9973], ["Ga", 0.4874, 0.9912, 0.9994], ["Ga", 0.6653, 0.3351, 0.0013], ["Ga", 0.8302, 0.6693, 0.0065], ["Ga", 0.8256, 0.1657, 0.9993], ["N", 0.1715, 0.6741, 0.0116], ["N", 0.3248, 0.9943, 0.0125], ["N", 0.1752, 0.1668, 0.0164], ["N", 0.3203, 0.4909, 0.0115], ["N", 0.5007, 0.8312, 0.0117], ["N", 0.4989, 0.3315, 0.0137], ["N", 0.6569, 0.6603, 0.0115], ["N", 0.8299, 0.0002, 0.0121], ["N", 0.6576, 0.1616, 0.0127], ["N", 0.8387, 0.5046, 0.0126], ["N", 0.9936, 0.8411, 0.0133], ["N", 0.9937, 0.3329, 0.0122], ["Ga", 0.1686, 0.6686, 0.0507], ["Ga", 0.3324, 0.9997, 0.0511], ["Ga", 0.1686, 0.167, 0.0535], ["Ga", 0.3312, 0.4989, 0.0507], ["Ga", 0.5, 0.8333, 0.0507], ["Ga", 0.499, 0.3327, 0.0517], ["Ga", 0.6629, 0.6659, 0.0515], ["Ga", 0.8322, 0.9997, 0.0511], ["Ga", 0.6649, 0.165, 0.0513], ["Ga", 0.8342, 0.4989, 0.0521], ["Ga", 0.0016, 0.8363, 0.0523], ["Ga", 0.999, 0.3331, 0.0514], ["N", 0.0, 0.5, 0.0643], ["N", 0.1667, 0.8333, 0.0643], ["N", 0.0, 0.0, 0.0643], ["N", 0.1667, 0.3333, 0.0643], ["N", 0.3333, 0.6667, 0.0643], ["N", 0.3333, 0.1667, 0.0643], ["N", 0.5, 0.5, 0.0643], ["N", 0.6667, 0.8333, 0.0643], ["N", 0.5, 0.0, 0.0643], ["N", 0.6667, 0.3333, 0.0643], ["N", 0.8333, 0.6667, 0.0643], ["N", 0.8333, 0.1667, 0.0643], ["Ga", 0.0, 0.5, 0.1032], ["Ga", 0.1667, 0.8333, 0.1032], ["Ga", 0.0, 0.0, 0.1032], ["Ga", 0.1667, 0.3333, 0.1032], ["Ga", 0.3333, 0.6667, 0.1032], ["Ga", 0.3333, 0.1667, 0.1032], ["Ga", 0.5, 0.5, 0.1032], ["Ga", 0.6667, 0.8333, 0.1032], ["Ga", 0.5, 0.0, 0.1032], ["Ga", 0.6667, 0.3333, 0.1032], ["Ga", 0.8333, 0.6667, 0.1032], ["Ga", 0.8333, 0.1667, 0.1032], ["N", 0.1667, 0.6667, 0.116], ["N", 0.3333, 1.0, 0.116], ["N", 0.1667, 0.1667, 0.116], ["N", 0.3333, 0.5, 0.116], ["N", 0.5, 0.8333, 0.116], ["N", 0.5, 0.3333, 0.116], ["N", 0.6667, 0.6667, 0.116], ["N", 0.8333, 1.0, 0.116], ["N", 0.6667, 0.1667, 0.116], ["N", 0.8333, 0.5, 0.116], ["N", 0.0, 0.8333, 0.116], ["N", 1.0, 0.3333, 0.116], ["Ga", 0.1667, 0.6667, 0.1549], ["Ga", 0.3333, 1.0, 0.1549], ["Ga", 0.1667, 0.1667, 0.1549], ["Ga", 0.3333, 0.5, 0.1549], ["Ga", 0.5, 0.8333, 0.1549], ["Ga", 0.5, 0.3333, 0.1549], ["Ga", 0.6667, 0.6667, 0.1549], ["Ga", 0.8333, 1.0, 0.1549], ["Ga", 0.6667, 0.1667, 0.1549], ["Ga", 0.8333, 0.5, 0.1549], ["Ga", 0.0, 0.8333, 0.1549], ["Ga", 1.0, 0.3333, 0.1549], ["N", 0.0, 0.5, 0.1676], ["N", 0.1667, 0.8333, 0.1676], ["N", 0.0, 0.0, 0.1676], ["N", 0.1667, 0.3333, 0.1676], ["N", 0.3333, 0.6667, 0.1676], ["N", 0.3333, 0.1667, 0.1676], ["N", 0.5, 0.5, 0.1676], ["N", 0.6667, 0.8333, 0.1676], ["N", 0.5, 0.0, 0.1676], ["N", 0.6667, 0.3333, 0.1676], ["N", 0.8333, 0.6667, 0.1676], ["N", 0.8333, 0.1667, 0.1676], ["Ga", 0.0, 0.5, 0.2065], ["Ga", 0.1667, 0.8333, 0.2065], ["Ga", 0.0, 0.0, 0.2065], ["Ga", 0.1667, 0.3333, 0.2065], ["Ga", 0.3333, 0.6667, 0.2065], ["Ga", 0.3333, 0.1667, 0.2065], ["Ga", 0.5, 0.5, 0.2065], ["Ga", 0.6667, 0.8333, 0.2065], ["Ga", 0.5, 0.0, 0.2065], ["Ga", 0.6667, 0.3333, 0.2065], ["Ga", 0.8333, 0.6667, 0.2065], ["Ga", 0.8333, 0.1667, 0.2065], ["N", 0.1667, 0.6667, 0.2192], ["N", 0.3333, 1.0, 0.2192], ["N", 0.1667, 0.1667, 0.2192], ["N", 0.3333, 0.5, 0.2192], ["N", 0.5, 0.8333, 0.2192], ["N", 0.5, 0.3333, 0.2192], ["N", 0.6667, 0.6667, 0.2192], ["N", 0.8333, 1.0, 0.2192], ["N", 0.6667, 0.1667, 0.2192], ["N", 0.8333, 0.5, 0.2192], ["N", 0.0, 0.8333, 0.2192], ["N", 1.0, 0.3333, 0.2192], ["H", 0.3333, 1.0, 0.2395], ["H", 0.1667, 0.1667, 0.2395], ["H", 0.3333, 0.5, 0.2395], ["H", 0.5, 0.8333, 0.2395], ["H", 0.6667, 0.6667, 0.2395], ["H", 0.6667, 0.1667, 0.2395], ["H", 0.8333, 0.5, 0.2395], ["H", 0.0, 0.8333, 0.2395], ["H", 1.0, 0.3333, 0.2395], ["O", 0.1601, 0.5453, 0.8658], ["O", 0.8252, 0.8397, 0.6476], ["O", 0.7279, 0.0479, 0.6436], ["O", 0.5614, 0.8525, 0.6939], ["Ca", 0.8688, 0.0309, 0.9453], ["O", 0.3406, 0.3262, 0.6418], ["Mg", 0.0087, 0.3382, 0.6113], ["O", 0.3692, 0.6681, 0.9615], ["O", 0.5066, 0.3329, 0.6954], ["Mg", 0.5191, 0.8319, 0.6067], ["Ca", 0.9611, 0.505, 0.7783], ["Mg", 0.2721, 0.8329, 0.726], ["O", 0.3316, 0.53, 0.7406], ["O", 0.6527, 0.3142, 0.596], ["Ca", 0.5503, 0.1222, 0.7679], ["Mg", 0.8464, 0.6906, 0.6657], ["Ca", 0.1455, 0.8845, 0.7899], ["Mg", 0.4599, 0.4363, 0.8254], ["Ca", 0.0082, 0.6165, 0.8752], ["O", 0.0067, 0.4956, 0.593], ["O", 0.0387, 0.5294, 0.9629], ["O", 0.6748, 0.3375, 0.9655], ["Ca", 0.9776, 0.6123, 0.718], ["Mg", 0.6761, 0.1622, 0.6155], ["O", 0.4561, 0.4514, 0.9633], ["Ca", 0.8336, 0.4957, 0.6161], ["O", 0.9893, 0.1385, 0.9102], ["Ca", 0.2706, 0.9846, 0.9389], ["O", 0.8972, 0.5472, 0.9143], ["O", 0.1787, 0.8189, 0.5947], ["Mg", 0.7167, 0.3936, 0.8933], ["O", 0.2209, 0.7541, 0.9222], ["Ca", 0.3473, 0.0093, 0.6161], ["Mg", 0.6586, 0.4494, 0.7776], ["O", 0.1852, 0.5412, 0.639], ["O", 0.3181, 0.1606, 0.964], ["O", 0.3299, 0.9691, 0.6959], ["Mg", 0.1841, 0.4989, 0.7133], ["O", 0.1846, 0.9754, 0.6483], ["O", 0.6475, 0.2265, 0.9166], ["O", 0.5147, 0.7228, 0.6386], ["Ca", 0.5476, 0.6322, 0.9391], ["Mg", 0.2031, 0.5773, 0.9401], ["O", 0.9231, 0.1958, 0.7734], ["O", 0.0347, 0.464, 0.7398], ["Ca", 0.2005, 0.2645, 0.9376], ["O", 0.8429, 0.3884, 0.8646], ["O", 0.1806, 0.6686, 0.6963], ["O", 0.2911, 0.3229, 0.8044], ["O", 0.3471, 0.6815, 0.592], ["Ca", 0.1748, 0.3875, 0.7723], ["Mg", 0.4872, 0.3168, 0.6145], ["Ca", 0.8347, 0.7709, 0.8175], ["Mg", 0.8878, 0.7275, 0.7577], ["O", 0.3825, 0.4807, 0.8574], ["Mg", 0.0335, 0.5047, 0.6618], ["O", 0.7979, 0.164, 0.963], ["Ca", 0.8903, 0.2457, 0.7301], ["Mg", 0.1726, 0.6491, 0.6079], ["O", 0.8422, 0.178, 0.5948], ["O", 0.1035, 0.7985, 0.7463], ["O", 0.5404, 0.3438, 0.8485], ["O", 0.4625, 0.986, 0.9622], ["Mg", 0.3416, 0.1331, 0.6723], ["Ca", 0.3427, 0.5067, 0.6159], ["Ca", 0.5173, 0.7465, 0.7346], ["Ca", 0.0907, 0.9824, 0.7248], ["Ca", 0.6174, 0.6235, 0.8748], ["O", 0.7782, 0.5313, 0.7438], ["O", 0.5697, 0.4529, 0.9017], ["O", 0.0923, 0.4593, 0.8057], ["Ca", 0.7561, 0.4666, 0.8326], ["O", 0.4589, 0.9141, 0.7425], ["O", 0.9814, 0.8035, 0.6938], ["O", 0.692, 0.8557, 0.5932], ["O", 0.5103, 0.4876, 0.5946], ["O", 0.5026, 0.71, 0.901], ["Ca", 0.8592, 0.3687, 0.9404], ["O", 0.1656, 0.3369, 0.5933], ["O", 0.6885, 0.8308, 0.961], ["O", 0.836, 0.6795, 0.8566], ["O", 0.8856, 0.8944, 0.7499], ["O", 0.2555, 0.1288, 0.8523], ["O", 0.8419, 0.6709, 0.5939], ["Ca", 0.5026, 0.3137, 0.9375], ["Ca", 0.4519, 0.8375, 0.9301], ["Ca", 0.0198, 0.0061, 0.6667], ["O", 0.9969, 0.6589, 0.6502], ["O", 0.1991, 0.4432, 0.9159], ["O", 0.6754, 0.2082, 0.7155], ["Ca", 0.0161, 0.8395, 0.6157], ["Mg", 0.3176, 0.567, 0.8865], ["Mg", 0.1478, 0.1622, 0.8258], ["O", 0.033, 0.1887, 0.6411], ["Mg", 0.3307, 0.2133, 0.7785], ["O", 0.5033, 0.1793, 0.6434], ["O", 0.2908, 0.175, 0.9081], ["Ca", 0.6676, 0.3144, 0.6693], ["O", 0.9358, 0.6832, 0.7933], ["Mg", 0.1931, 0.446, 0.8373], ["Mg", 0.0341, 0.679, 0.9398], ["O", 0.0257, 0.9904, 0.8056], ["Mg", 0.8465, 0.0198, 0.6131], ["O", 0.0928, 0.8335, 0.9641], ["O", 0.7377, 0.333, 0.7944], ["Mg", 0.5273, 0.0073, 0.7063], ["Mg", 0.8888, 0.2076, 0.6601], ["Mg", 0.6646, 0.8693, 0.6605], ["O", 0.0218, 0.3406, 0.6882], ["Ca", 0.3622, 0.681, 0.6702], ["O", 0.0482, 0.238, 0.8462], ["Ca", 0.3377, 0.3326, 0.7224], ["O", 0.0103, 0.0177, 0.5958], ["O", 0.3667, 0.0679, 0.7947], ["O", 0.0505, 0.1615, 0.9732], ["Ca", 0.672, 0.6731, 0.6168], ["Mg", 0.6252, 0.1505, 0.9521], ["O", 0.5008, 0.3, 0.7565], ["O", 0.1885, 0.1638, 0.6922], ["Mg", 0.6244, 0.3526, 0.7259], ["O", 0.3373, 0.4833, 0.6869], ["Ca", 0.8993, 0.2604, 0.8153], ["Ca", 0.4321, 0.1272, 0.8368], ["Mg", 0.1864, 0.3159, 0.668], ["Mg", 0.4832, 0.4497, 0.6685], ["Mg", 0.1494, 0.8208, 0.674], ["Ca", 0.0951, 0.0726, 0.8826], ["O", 0.8603, 0.348, 0.6438], ["O", 0.5212, 0.0003, 0.5955], ["O", 0.6761, 0.5215, 0.6527], ["O", 0.1751, 0.1692, 0.7543], ["O", 0.633, 0.5577, 0.8058], ["Ca", 0.0038, 0.3227, 0.884], ["Mg", 0.1749, 0.188, 0.6129], ["Mg", 0.4005, 0.312, 0.8777], ["Mg", 0.9817, 0.0573, 0.7724], ["O", 0.3251, 0.169, 0.5944]]}, "definitions": "The barrier for holes is the channel's valence edge less the insulator's, and that for electrons is the insulator's conduction edge less the channel's. By our own rule, the glass's valence edge passes over one filled level for every 20 anions, which in oxides usually puts it 0.2 to 0.7 eV under the highest, and with nitrogen can put it further. Its conduction edge passes over up to as many empty levels that are spread over fewer than ten atoms.", "run_times": ["r²SCAN and HSE06 on the channel's crystal (4 atoms): 11 s on 16 vCPUs (Intel Xeon).", "melt, quench and vibrations of the glass with PET-MAD, 6 runs (120 atoms): 2,224 to 3,639 s each on 4 vCPUs (AMD EPYC).", "r²SCAN relaxation of the glass in the DFT code, 6 runs (120 atoms): 100 to 439 s each on 16 vCPUs (AMD EPYC, Intel Xeon).", "levels of the glass in the DFT code, once with HSE06 and twice with dielectric-dependent PBE0, 6 runs (120 atoms): 294 to 620 s each on 16 vCPUs (AMD EPYC).", "melt and quench of the insulator on the channel with PET-MAD, 10 runs (305 atoms): 1,133 to 4,837 s each on 16 vCPUs (AMD EPYC, Intel Xeon).", "r²SCAN relaxation of the stack in the DFT code, 10 runs (395 atoms): 416 to 1,172 s each on 16 vCPUs (AMD EPYC, Intel Xeon)."]}